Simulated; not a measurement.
{"formula": "K2Dy4Cu4Se9", "space_group": "C2/m", "property": "electric field gradients and quadrupole couplings", "method": {"name": "r²SCAN", "program": "our DFT code", "known_error": "In our tests on 74 crystals, 83 quadrupole couplings of various elements lay typically 10% from the measured ones, and within 25% four times in five, though small ones can be far off."}, "notes": ["The gradients are for atoms at rest. Vzz is the tensor's principal value of largest size. A coupling is the size of eQVzz/h, for the isotope's tabulated quadrupole moment Q (Stone, IAEA, INDC(NDS)-0833, 2021). A site's number counts its element's sites in the structure's order.", "Any hyperfine field from the 4f moments of Dy is left out.", "The remaining notes are on the crystal's structure and ground state.", "Dy is calculated as trivalent, with its 4f electrons held in the core, so their moment and levels are left out. Its PAW file is pslibrary's, regenerated with an added f projector that was set by agreement with VASP.", "r²SCAN puts Cu's and Ag's filled d levels too high, so such a compound's gap is typically 0.6 to 1.1 eV too narrow, and can close."], "caution": "Some of these results are doubtful; see the notes after them.", "structure": {"cell": {"a": 14.223, "b": 4.092, "c": 16.445, "beta": 109.27}, "sites": [["K", "4i", 0.0321, 0, 0.7683], ["Dy", "4i", 0.2329, 0, 0.604], ["Dy", "4i", 0.345, 0, 0.9443], ["Cu", "4i", 0.2408, 0, 0.2286], ["Cu", "4i", 0.4265, 0, 0.5293], ["Se", "2a", 0, 0, 0], ["Se", "4i", 0.1353, 0, 0.4236], ["Se", "4i", 0.3015, 0, 0.1046], ["Se", "4i", 0.3548, 0, 0.7776], ["Se", "4i", 0.3922, 0, 0.3703]], "relaxed_in": "r²SCAN", "starting_structure": "a calculated one from the Materials Project"}, "values": {"sites": {"K": {"Vzz_1e21_V_per_m2": -0.84, "asymmetry": 0.0, "isotope": "39K", "quadrupole_coupling_size_MHz": 1.22, "highest_NQR_line_MHz": 0.612}, "Dy1": {"Vzz_1e21_V_per_m2": null}, "Dy2": {"Vzz_1e21_V_per_m2": null}, "Cu1": {"Vzz_1e21_V_per_m2": 3.92, "asymmetry": 0.83, "Vzz_axis": "at 78° to its shortest bond (to Se)", "isotope": "63Cu", "quadrupole_coupling_size_MHz": 20.8, "highest_NQR_line_MHz": 11.6}, "Cu2": {"Vzz_1e21_V_per_m2": 1.5, "asymmetry": 0.92, "Vzz_axis": "at 68° to its shortest bond (to Se)", "isotope": "63Cu", "quadrupole_coupling_size_MHz": 7.97, "highest_NQR_line_MHz": 4.52}, "Se1": {"Vzz_1e21_V_per_m2": -6.68, "asymmetry": 0.31}, "Se2": {"Vzz_1e21_V_per_m2": -11.5, "asymmetry": 0.95}, "Se3": {"Vzz_1e21_V_per_m2": 7.65, "asymmetry": 0.3}, "Se4": {"Vzz_1e21_V_per_m2": 9.25, "asymmetry": 0.72}, "Se5": {"Vzz_1e21_V_per_m2": 19.9, "asymmetry": 0.4}}}, "ground_state": {"method": "r²SCAN", "program": "our DFT code", "energy_above_hull_meV_per_atom": 5, "magnetic_order_without_4f_moments": "none"}, "notes_on_the_results": {"notes": ["In 10²¹ V/m², Vzz comes out as −5.36 (asymmetry 0.50) at Dy1 and +1.9 (asymmetry 0.68) at Dy2. That isn't given as a value, since the 4f electrons are frozen as a round shell, which leaves out their own gradient.", "By Löwdin's projections, Cu1's d orbitals hold 9.82 electrons, and dxy + dx²−y² − (dxz + dyz)/2 − dz² is +0.02, with z along the axis of Vzz; Cu2's d orbitals hold 9.82 electrons, and dxy + dx²−y² − (dxz + dyz)/2 − dz² is 0.00, with z along the axis of Vzz. These counts move charge from anions to cations, so they compare only between sites with like neighbours, and to about 0.03 electron. A positive imbalance makes Vzz more positive, but uneven p orbitals, which aren't counted, often outweigh it.", "Where the asymmetry is near 1, Vzz's sign and axis say little."]}, "run_times": {"this_property": ["Our DFT code, r²SCAN single point with electric field gradients (19 atoms, 108 k-points): 25 s on 16 vCPUs (AMD EPYC).", "Our DFT code, r²SCAN single point (19 atoms, 108 k-points): 42 s on 16 vCPUs (AMD EPYC).", "Together these used 18 vCPU-minutes."]}}